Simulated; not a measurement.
{"formula": "C11H8Br2", "space_group": "P2_1", "property": "band gap", "method": {"name": "HSE06, without phonons or spin–orbit coupling, but for the values that name the coupling", "program": "dft", "known_error": ""}, "notes": ["HSE06's band edges were sought on its k-mesh, at points where the ground state's bands lie at or near their edges, and where its own levels pointed to a narrower gap. So a place that symmetry doesn't fix is usually taken from those bands, and is only rough.", "Coordinates of k are in the reciprocal axes of the conventional cell."], "structure": {"cell": {"a": 4.229, "b": 15.397, "c": 7.763, "beta": 100.48}, "sites": [["C", "2a", 0.0138, 0, 0.2217], ["C", "2a", 0.0377, 0.5518, 0.6399], ["C", "2a", 0.0698, 0.1368, 0.3687], ["C", "2a", 0.1069, 0.8847, 0.939], ["C", "2a", 0.1707, 0.0319, 0.0904], ["C", "2a", 0.2239, 0.1714, 0.2407], ["C", "2a", 0.2298, 0.9751, 0.9477], ["C", "2a", 0.2723, 0.1188, 0.1031], ["C", "2a", 0.3921, 0.0018, 0.8209], ["C", "2a", 0.4597, 0.9477, 0.6868], ["C", "2a", 0.477, 0.4012, 0.4279], ["H", "2a", 0.0697, 0.4335, 0.7812], ["H", "2a", 0.1296, 0.3778, 0.0271], ["H", "2a", 0.1151, 0.8541, 0.8141], ["H", "2a", 0.1599, 0.5258, 0.5402], ["H", "2a", 0.3094, 0.2379, 0.2488], ["H", "2a", 0.3958, 0.147, 0.0061], ["H", "2a", 0.4259, 0.3608, 0.5309], ["H", "2a", 0.4811, 0.0679, 0.8201], ["Br", "2a", 0.0035, 0.7065, 0.4399], ["Br", "2a", 0.3806, 0.8074, 0.1133]], "relaxed_in": "r²SCAN+rVV10", "starting_structure": "a measured one from the Crystallography Open Database"}, "values": {"band_gap_eV": 3.04, "gap_type": "indirect", "valence_top_at": "near k = (0.43, 0, 0.23)", "conduction_bottom_at": "Γ", "least_direct_gap_eV": 3.26, "least_direct_gap_at": "near k = (0.1, 0, −0.04)", "band_gap_with_spin_orbit_eV": 3.03}, "ground_state": {"method": "r²SCAN+rVV10", "program": "dft", "energy_above_hull_meV_per_atom": 268, "band_gap_eV": 2.38, "magnetic_order": "none"}, "notes_on_the_results": {"notes": ["The gap with spin–orbit coupling is HSE06's, less the 0.01 eV that the coupling takes from the gap in r²SCAN on this structure."]}, "run_times": {"this_property": ["HSE06 single point with band energies (42 atoms, 24 k-points, bands at 6 k-points): 18 s on 32 vCPUs (AMD EPYC).", "r²SCAN single point, 2 runs (42 atoms): 11 s (80 k-points) and 16 s (24 k-points) on 16 vCPUs.", "r²SCAN single point with band energies, 3 runs (42 atoms, 24 k-points): from 10 s (bands at 35 k-points) to 39 s (bands at 103 k-points) on 16 vCPUs, summing to 63 s.", "r²SCAN+SOC single point with band energies (42 atoms, 24 k-points, with a search for the band edges over many further k-points): 4.4 min on 16 vCPUs (Intel Xeon).", "Together these used 1.7 vCPU-hours.", "Of these, the runs added for a study of the band edges with spin–orbit coupling (methods run: r²SCAN, r²SCAN+SOC) used 94 vCPU-minutes.", "A calculation may also rest on runs that weren't added for it."]}}